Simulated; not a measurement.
{"material": "amorphous SiO₂/largely crystalline HfO₂ with an oxide layer of In, at 10.9×10¹⁴ cations/cm²", "family": "thinner and thicker dipole layers between amorphous silica and largely crystalline hafnia", "design": {"dopant": "In", "codopant": null, "share": 50, "cations": 12}, "added_cations_1e14_per_cm2": {"In": 10.88}, "method": "Learned potentials made this structure. NEP89 quenched the two films, and PET-MAD relaxed them, and then, with every mass set to 25 u, melted the middle of the stack at 5000 K, held it at 3200 K for 4.5 ps, cooled it to 1400 K in 9 ps and then to 100 K, and relaxed it. r²SCAN at 500 eV (PAW, Γ point, dipole correction) then relaxed it for up to 12 steps, towards 0.12 eV/Å. Atoms tagged 0 stayed where the potentials put them, and those tagged 2 moved as one body. The undoped stacks' and crystalline oxides' values were calculated beforehand in the DFT code, with the same PAW files. A threshold shift is the vacuum step of a blank, which is the same stack with a layer of HfO₂, less this stack's. The blank's layer has as many cations as this one. What HSE06 adds to the blank is taken from a blank with eight. No cell was tested for whether bonds still join the silica to the hafnia.", "check_against_measurements": "At this dose the method failed its check. With La, Al and Y, mean shifts from the blank were 0.37 V off, where predicting no shift gives 0.29, though the three came out in the measured order. From the stack with no layer, which wasn't the check's zero, they were 0.20 V off. The measured values were interpolated or scaled from other doses, and the other elements and quantities are unchecked at this one. No measured shift was compared for In.", "limits": "There is no silicon channel, gate metal or fixed charge, and the layer was put at the interface by hand. The potentials have no explicit long-range electrostatics. PET-MAD's energies favour large dipoles more than r²SCAN's do, so it probably exaggerates differences between layers. The slab's free faces can set its gap. The melt's height is fixed by an assumed volume for each oxide, which the added thickness mostly repeats.", "note": "This is one small glass. Its step scatters from glass to glass by 0.6 to 1.2 V, depending on the layer, so only the mean of many is a prediction. A state's shares are as the DFT code divides it among the atoms, and another division would give other shares.", "zero_of_the_shifts": "The blank only adds HfO₂ to HfO₂, which should shift nothing, yet its vacuum step lies 0.41 ± 0.05 V from that of the stack with no layer, for an unknown cause. So the zero of these shifts is unsure by about that much, and those from the blank were mostly more negative than the measured ones. This layer's mean shift is negative from the blank and positive from the stack with no layer, so the calculation doesn't show which way it moves a threshold.", "threshold_shift_of_all_cells_V": {"mean": -0.212, "standard_error": 0.07, "cells": 126, "mean_from_the_stack_with_no_layer": 0.197}, "r2SCAN": {"vacuum_step_hafnia_less_silica_eV": -1.33, "slab_gap_eV": 2.338, "highest_filled_state_shares": {"Si": 0.0, "O": 0.94, "Hf": 0.06, "In": 0.0}, "lowest_empty_state_shares": {"Si": 0.02, "O": 0.57, "Hf": 0.04, "In": 0.36}, "threshold_shift_V": 0.688, "largest_force_left_eV_per_angstrom": 0.064, "dopants": {"In": {"effective_coordination_number": 4.67, "oxygen_bond_angstrom": 2.125, "share_of_its_oxygens_on_Si": 0.4, "share_of_its_oxygens_on_Hf": 0.6}}, "Si_O_Si_bridges": 40, "oxygens_on_one_Si": 16, "O_O_bonds": 0}, "structure_from_the_learned_potentials": {"cell_angstrom": [10.5, 10.5, 31.0], "elements": "Si Si O O Si O Si O Si Si O O O O O O Si O O Si O O Si O O O O O Si O O O O Si O O Si Si O O Si O Si Si O O Si Si O O O O O O Si O O O O O O O Si O O Si O Si Si O O Si O O O O O O Hf O Hf O O O Hf O O O O O O O Hf O O Hf O O O Hf O Hf Hf Hf Hf O Hf O Hf Hf O Hf O O O O O Hf O O Hf Hf O O Hf Hf O O O O O O O O O Hf Hf O O O Hf O Hf Hf In O O O In In In O O O O O O O O O In O O In O In O In O In In O In In", "tags": "010100001110000111011110010011111110011000011100010101100011100111101110222111122111211111221222111121221221211221212112212121111211122211211112111111111111111111111111111111", "positions_angstrom": [[4.026, 0.804, 6.402], [8.792, 4.542, 10.526], [7.85, 9.579, 5.556], [8.146, 5.974, 10.192], [6.425, 9.243, 6.314], [7.815, 1.216, 8.77], [9.622, 6.257, 6.232], [5.628, 2.714, 9.05], [1.95, 6.375, 11.095], [1.9, 9.258, 11.229], [5.832, 7.218, 12.468], [0.784, 2.546, 5.711], [5.471, 4.987, 5.763], [0.204, 5.222, 5.531], [9.85, 6.064, 7.85], [6.425, 7.736, 9.983], [7.017, 2.278, 9.725], [1.234, 7.806, 11.355], [6.724, 6.075, 7.824], [6.73, 6.264, 9.432], [10.31, 4.508, 10.01], [3.763, 3.639, 10.582], [6.599, 10.283, 14.635], [9.876, 7.841, 5.884], [8.093, 5.905, 5.722], [5.875, 9.794, 11.44], [2.8, 4.302, 5.651], [1.184, 4.244, 7.724], [9.278, 3.223, 13.254], [6.559, 2.174, 11.291], [1.65, 6.084, 9.524], [1.913, 1.811, 9.739], [3.328, 9.138, 12.019], [4.701, 4.016, 9.336], [5.638, 5.201, 9.956], [3.598, 0.368, 7.936], [8.024, 10.09, 8.68], [4.533, 6.303, 12.656], [1.17, 6.149, 18.583], [4.524, 2.376, 6.246], [1.084, 0.961, 6.015], [5.212, 10.276, 5.93], [9.383, 9.387, 6.126], [7.068, 8.734, 11.102], [8.689, 4.221, 12.11], [2.066, 9.742, 9.697], [1.238, 4.073, 6.112], [2.177, 0.593, 8.724], [4.113, 4.438, 7.903], [3.969, 6.182, 16.538], [6.049, 7.687, 5.915], [3.538, 6.406, 11.379], [2.629, 0.649, 5.534], [8.176, 9.575, 10.199], [4.572, 10.123, 12.32], [6.734, 9.429, 7.916], [9.28, 9.691, 7.731], [1.032, 0.646, 7.602], [8.051, 3.492, 9.603], [0.905, 10.282, 12.052], [0.009, 4.018, 13.994], [10.432, 10.447, 5.433], [4.257, 4.004, 6.346], [4.097, 6.934, 20.639], [9.148, 6.632, 16.082], [1.494, 4.437, 13.507], [1.308, 5.42, 12.242], [0.467, 5.274, 8.744], [3.004, 6.521, 15.307], [8.127, 8.395, 12.366], [4.969, 4.766, 13.021], [6.55, 6.152, 6.229], [5.574, 9.862, 24.755], [8.04, 8.442, 23.412], [3.025, 9.985, 24.868], [7.613, 2.59, 21.929], [1.972, 3.0, 21.109], [0.172, 1.49, 22.775], [2.313, 1.208, 20.186], [0.048, 10.013, 24.911], [9.876, 1.438, 24.558], [0.204, 1.214, 20.295], [0.344, 8.346, 22.932], [1.404, 0.406, 18.408], [9.643, 4.776, 24.425], [4.445, 3.199, 16.442], [7.919, 7.365, 18.306], [2.846, 2.4, 18.522], [7.919, 9.865, 18.027], [0.356, 4.678, 22.734], [3.136, 6.643, 24.796], [8.064, 4.59, 23.241], [6.305, 1.61, 20.74], [0.64, 3.102, 24.705], [8.509, 6.468, 24.886], [6.796, 10.047, 23.185], [3.874, 1.071, 12.021], [10.049, 4.063, 20.026], [5.452, 5.19, 22.739], [1.344, 2.08, 17.16], [5.604, 1.386, 22.949], [3.985, 8.979, 20.822], [4.279, 8.325, 24.306], [1.969, 3.098, 23.179], [4.695, 3.384, 18.417], [2.792, 8.352, 22.892], [1.681, 10.048, 23.262], [6.297, 0.728, 15.928], [4.331, 1.138, 24.559], [8.921, 8.618, 16.54], [1.335, 6.618, 21.155], [9.701, 8.117, 24.463], [0.449, 6.528, 24.767], [5.233, 8.68, 22.502], [2.87, 4.89, 22.952], [9.889, 1.341, 17.164], [5.857, 1.829, 25.567], [1.344, 4.827, 20.297], [9.438, 9.009, 20.17], [8.727, 3.048, 25.267], [7.005, 6.417, 23.369], [9.645, 0.22, 18.893], [8.115, 0.958, 23.837], [4.235, 0.519, 20.559], [4.399, 5.026, 24.46], [5.366, 5.44, 20.718], [6.983, 6.747, 21.181], [3.998, 10.08, 16.754], [5.543, 8.844, 19.349], [3.555, 3.102, 24.63], [1.996, 9.832, 21.107], [9.796, 9.377, 14.992], [7.077, 8.823, 15.32], [5.628, 6.854, 24.743], [2.809, 1.234, 23.038], [1.762, 6.552, 23.198], [4.854, 2.864, 12.096], [7.02, 10.15, 21.159], [6.087, 4.381, 25.247], [5.362, 3.424, 20.486], [7.468, 8.386, 19.971], [0.245, 3.81, 16.835], [9.44, 2.55, 21.124], [6.916, 2.895, 24.327], [4.152, 1.273, 15.453], [3.744, 6.945, 13.963], [5.738, 1.666, 18.703], [0.047, 8.892, 17.753], [1.564, 1.788, 11.724], [7.274, 7.248, 13.897], [7.174, 5.846, 17.231], [5.084, 10.065, 13.906], [6.621, 5.848, 15.211], [2.376, 3.161, 13.051], [2.035, 5.212, 14.886], [9.961, 1.874, 12.632], [8.295, 1.582, 19.726], [1.842, 7.519, 15.924], [5.188, 2.33, 14.003], [7.118, 3.786, 17.004], [5.98, 3.891, 15.047], [3.295, 4.724, 19.471], [2.067, 1.206, 15.629], [9.507, 10.198, 13.115], [5.608, 5.402, 18.637], [3.505, 6.569, 18.499], [7.647, 0.374, 13.617], [0.47, 5.873, 16.633], [8.174, 3.094, 14.445], [2.088, 9.362, 17.053], [0.779, 8.102, 19.799], [2.743, 8.468, 18.957], [5.81, 10.296, 17.794], [8.828, 2.9, 16.417]]}, "structure_after_r2SCAN": {"cell_angstrom": [10.5, 10.5, 31.0], "elements": "Si Si O O Si O Si O Si Si O O O O O O Si O O Si O O Si O O O O O Si O O O O Si O O Si Si O O Si O Si Si O O Si Si O O O O O O Si O O O O O O O Si O O Si O Si Si O O Si O O O O O O Hf O Hf O O O Hf O O O O O O O Hf O O Hf O O O Hf O Hf Hf Hf Hf O Hf O Hf Hf O Hf O O O O O Hf O O Hf Hf O O Hf Hf O O O O O O O O O Hf Hf O O O Hf O Hf Hf In O O O In In In O O O O O O O O O In O O In O In O In O In In O In In", "tags": "010100001110000111011110010011111110011000011100010101100011100111101110222111122111211111221222111121221221211221212112212121111211122211211112111111111111111111111111111111", "positions_angstrom": [[4.026, 0.804, 6.402], [8.798, 4.553, 10.497], [7.85, 9.579, 5.556], [8.16, 5.992, 10.183], [6.425, 9.243, 6.314], [7.815, 1.216, 8.77], [9.622, 6.257, 6.232], [5.628, 2.714, 9.05], [2.026, 6.396, 11.028], [1.929, 9.262, 11.206], [5.931, 7.245, 12.398], [0.784, 2.546, 5.711], [5.471, 4.987, 5.763], [0.204, 5.222, 5.531], [9.85, 6.064, 7.85], [6.426, 7.737, 9.937], [7.04, 2.3, 9.695], [1.283, 7.804, 11.338], [6.724, 6.075, 7.824], [6.743, 6.262, 9.42], [10.328, 4.514, 10.018], [3.737, 3.676, 10.55], [6.654, 10.306, 14.524], [9.876, 7.841, 5.884], [8.093, 5.905, 5.722], [5.898, 9.792, 11.381], [2.8, 4.302, 5.651], [1.184, 4.244, 7.724], [9.318, 3.246, 13.202], [6.626, 2.188, 11.266], [1.662, 6.103, 9.477], [1.929, 1.823, 9.72], [3.357, 9.156, 11.988], [4.705, 4.024, 9.322], [5.676, 5.176, 9.956], [3.598, 0.368, 7.936], [8.024, 10.09, 8.68], [4.616, 6.334, 12.533], [1.245, 6.242, 18.384], [4.524, 2.376, 6.246], [1.084, 0.961, 6.015], [5.212, 10.276, 5.93], [9.383, 9.387, 6.126], [7.076, 8.705, 11.075], [8.678, 4.234, 12.078], [2.072, 9.736, 9.674], [1.238, 4.073, 6.112], [2.177, 0.593, 8.724], [4.113, 4.438, 7.903], [4.054, 6.265, 16.375], [6.049, 7.687, 5.915], [3.623, 6.462, 11.25], [2.629, 0.649, 5.534], [8.189, 9.566, 10.187], [4.603, 10.14, 12.255], [6.734, 9.429, 7.916], [9.28, 9.691, 7.731], [1.032, 0.646, 7.602], [8.063, 3.524, 9.542], [0.942, 10.293, 12.017], [0.053, 4.075, 13.896], [10.432, 10.447, 5.433], [4.257, 4.004, 6.346], [4.202, 7.024, 20.465], [9.197, 6.704, 15.88], [1.562, 4.444, 13.441], [1.43, 5.41, 12.167], [0.467, 5.274, 8.744], [3.062, 6.577, 15.164], [8.201, 8.387, 12.295], [5.026, 4.792, 12.907], [6.55, 6.152, 6.229], [5.722, 9.998, 24.531], [8.187, 8.579, 23.188], [3.172, 10.121, 24.644], [7.735, 2.732, 21.689], [2.08, 3.12, 20.886], [0.324, 1.621, 22.563], [2.418, 1.324, 19.976], [0.195, 10.149, 24.687], [10.023, 1.575, 24.334], [0.31, 1.326, 20.103], [0.49, 8.467, 22.714], [1.481, 0.489, 18.229], [9.79, 4.912, 24.201], [4.494, 3.272, 16.249], [8.059, 7.418, 18.149], [2.934, 2.485, 18.309], [7.998, 9.926, 17.908], [0.51, 4.82, 22.503], [3.283, 6.779, 24.572], [8.211, 4.727, 23.017], [6.412, 1.742, 20.521], [0.787, 3.238, 24.481], [8.656, 6.604, 24.662], [6.943, 10.183, 22.961], [3.916, 1.089, 11.948], [10.146, 4.19, 19.802], [5.614, 5.288, 22.53], [1.412, 2.151, 16.971], [5.751, 1.522, 22.725], [4.089, 9.074, 20.621], [4.426, 8.461, 24.082], [2.116, 3.234, 22.955], [4.784, 3.496, 18.213], [2.939, 8.488, 22.668], [1.828, 10.184, 23.038], [6.395, 0.788, 15.796], [4.478, 1.275, 24.335], [8.988, 8.681, 16.406], [1.469, 6.745, 20.936], [9.848, 8.254, 24.239], [0.596, 6.664, 24.543], [5.385, 8.807, 22.285], [3.017, 5.026, 22.727], [9.972, 1.348, 16.96], [6.004, 1.965, 25.343], [1.439, 4.949, 20.087], [9.546, 9.121, 20.007], [8.874, 3.184, 25.043], [7.152, 6.553, 23.144], [9.746, 0.314, 18.729], [8.262, 1.094, 23.613], [4.331, 0.611, 20.343], [4.546, 5.162, 24.236], [5.497, 5.559, 20.524], [7.112, 6.854, 20.969], [4.065, 10.154, 16.612], [5.648, 8.906, 19.164], [3.703, 3.239, 24.405], [2.093, 9.941, 20.894], [9.862, 9.411, 14.849], [7.127, 8.853, 15.222], [5.775, 6.991, 24.518], [2.956, 1.37, 22.813], [1.91, 6.688, 22.974], [4.896, 2.877, 12.0], [7.146, 10.292, 20.93], [6.235, 4.517, 25.023], [5.445, 3.542, 20.278], [7.587, 8.5, 19.776], [0.262, 3.852, 16.709], [9.556, 2.681, 20.897], [7.064, 3.032, 24.103], [4.206, 1.323, 15.311], [3.78, 6.965, 13.804], [5.823, 1.771, 18.504], [0.128, 8.973, 17.581], [1.583, 1.814, 11.693], [7.419, 7.242, 13.82], [7.253, 5.923, 17.074], [5.124, 10.089, 13.835], [6.672, 5.869, 15.082], [2.428, 3.142, 13.047], [2.095, 5.24, 14.806], [10.003, 1.908, 12.566], [8.416, 1.737, 19.479], [1.902, 7.587, 15.746], [5.281, 2.342, 13.877], [7.142, 3.851, 16.92], [6.068, 3.914, 14.905], [3.369, 4.821, 19.238], [2.116, 1.219, 15.462], [9.532, 10.202, 12.979], [5.697, 5.519, 18.454], [3.586, 6.678, 18.321], [7.681, 0.372, 13.473], [0.511, 5.916, 16.464], [8.229, 3.117, 14.402], [2.142, 9.45, 16.839], [0.891, 8.229, 19.614], [2.842, 8.576, 18.764], [5.877, 10.376, 17.646], [8.832, 2.908, 16.393]]}, "run_times": ["melt and quench of 2 cells with the learned potential PET-MAD, 64 runs (174 atoms): 3,226 to 5,689 s each on 4 vCPUs (AMD EPYC, Intel Xeon).", "r²SCAN relaxation, 127 runs (174 atoms): 132 to 1,174 s each on 16 vCPUs (AMD EPYC, Intel Xeon).", "HSE06 single point, 4 runs (174 atoms): 539 to 1,012 s each on 16 vCPUs (AMD EPYC, Intel Xeon)."]}